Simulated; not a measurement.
{"formula": "Ca3Zn4Si4", "space_group": "Immm", "property": "orbital make-up of the electronic states", "method": {"name": "r²SCAN, with Löwdin's projections of the states", "program": "our DFT code", "known_error": "In our tests on 61 crystals, our DFT code and VASP agreed within 0.05 eV on a centre and 1 point on a share nine times in ten, but another choice of orbitals often changes a share by 10 to 60% of itself, and typically moves a centre by 0.1 eV, or by 0.3 for an early metal's d and 0.7 for a metal's p."}, "notes": ["Our DFT code projects the states on free atoms' orbitals, made orthogonal by Löwdin's method, and our own script averages over energy, so counts and shares are approximate.", "A shell's centre is the mean energy of the middle 80% of its filled states, over all its element's atoms, and its marks are the means around their 10% and 90% points. Its count includes its share of the bonds, so a formally empty shell has one too.", "In our tests against measurement (in arXiv:1505.05245 and arXiv:2007.11150), r²SCAN put the d states of Zn and Cd 1.6 to 3.2 eV too high.", "Energies are from the Fermi level, and states are counted down to −17 eV. A shell may have gaps between its marks, so its centre is a mean and needn't be a level. Weight in a distant band can pull a mark far out, and the centre too.", "Densities of states are of both spins, and are converged to about 5%, except beside narrow peaks and in dips. Those at the Fermi level are averaged over about 0.1 eV, so beside a steep edge they take in its tail.", "The rest of the states lies in shells that aren't named, such as most elements' outer s, or in no orbital, as between the atoms. Most metals' empty p shells aren't projected on, so their neighbours' counts and shares take in part of that weight.", "The empty d shell of Ca is projected on for the shares, and not for the counts.", "The d shell of Ca is wide enough to take in part of the neighbours' states, so its weight at the Fermi level can be too high."], "values": {"filled_shells": {"Zn 3d": {"electrons_per_atom": 10.0, "centre_eV": -8.09, "lower_mark_eV": -8.5, "upper_mark_eV": -7.7}, "Si 3p": {"electrons_per_atom": 4.0, "centre_eV": -2.99, "lower_mark_eV": -6.6, "upper_mark_eV": -1.0}}, "states_at_the_fermi_level_per_eV_per_atom": 0.14, "mean_states_per_eV_per_atom_in_ranges_from_the_fermi_level": {"−1.5 to 0 eV": 0.24, "−0.3 to 0 eV": 0.15, "0 to 0.3 eV": 0.13, "0 to 1.5 eV": 0.35}, "shares_at_the_fermi_level_percent": {"Si 3p": 41, "Ca 3d": 29, "Zn 3d": 2, "the rest": 28}, "states_at_the_fermi_level_per_eV_per_atom_of_its_element": {"Ca 3d": 0.16, "Zn 3d": 0.007, "Si 3p": 0.16}}, "structure": {"cell": {"a": 4.405, "b": 6.622, "c": 14.076}, "sites": [["Ca", "2a", 0, 0, 0], ["Ca", "4j", 0.5, 0, 0.3744], ["Zn", "8l", 0, 0.3068, 0.3337], ["Si", "4h", 0, 0.1796, 0.5], ["Si", "4i", 0, 0, 0.2188]], "relaxed_in": "r²SCAN", "starting_structure": "a calculated one from the Alexandria database"}, "ground_state": {"method": "r²SCAN", "program": "our DFT code", "energy_above_hull_meV_per_atom": 41, "magnetic_order": "none"}, "notes_on_the_results": {"notes": ["Within 1.5 eV of the Fermi level the density of states, per eV and atom and averaged over about 0.1 eV, is highest (0.54) at +1.30 eV. Within 1.5 eV of the Fermi level it is lowest (0.11) at +0.10 eV.", "The remaining notes are on the crystal's structure and ground state.", "Another structure of this formula, one from OQMD in space group Immm too but with its atoms arranged differently, lies 37 meV per atom below the crystal."]}, "run_times": {"this_property": ["Our DFT code, r²SCAN single point with density of states, 2 runs (11 atoms, 9×9×9 k-mesh, 16×16×16 k-mesh for the density of states): 37 to 47 s each on 16 vCPUs (AMD EPYC).", "Of these, the runs added for the analysis of the shells (methods run: r²SCAN) used 13 vCPU-minutes.", "Of these, the runs added for the analysis of the Fermi level (methods run: r²SCAN) used 9.9 vCPU-minutes.", "A calculation may also rest on runs that weren't added for it."]}}